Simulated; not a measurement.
{"formula": "BAs", "space_group": "F-43m", "property": "relaxed structure and ground state", "method": {"name": "MS2", "program": "VASP 6.6.1", "in_general": "The crystal is relaxed with density functional theory in VASP, a plane-wave PAW code, using MS2, a meta-GGA functional, with spin. DFT starts from a learned potential's guess (PET-MAD or PET-OMat) where that lies near the starting structure, and from the starting structure too where the guess goes far. A few collinear magnetic orders are tried wherever a moment survives, and the relaxation keeps the starting symmetry unless such an order lowers it. All this is at 0 K, for perfectly ordered crystals, without zero-point energy, spin–orbit coupling, a Hubbard U or long-range dispersion forces. VASP gives the energies, forces and stresses, and our own optimiser moves the atoms and the cell, with the stress corrected for the finite cutoff. In our tests, runs on one structure settled in states up to 0.17 eV per atom apart, and volumes were up to 8% too small."}, "values": {"volume_Å3_per_atom": 13.42, "density_g_per_cm3": 5.3, "formation_energy_eV_per_atom": -0.182, "band_gap_eV": 1.58, "least_direct_gap_eV": 3.97, "magnetic_order": "none"}, "structure": {"cell": {"a": 4.753}, "sites": [["B", "4a", 0, 0, 0], ["As", "4c", 0.25, 0.25, 0.25]], "relaxed_in": "MS2", "starting_structure": "a measured one from the Crystallography Open Database", "before_relaxation": {"space_group": "F-43m", "cell": {"a": 4.777}, "sites": [["B", "4a", 0, 0, 0], ["As", "4c", 0.25, 0.25, 0.25]]}}, "measured": ["Measured at an unlisted temperature: a = 4.777 Å (Wyckoff, Crystal Structures, volume 1, 1963; COD 9008833). The relaxed volume is 1.5% smaller."], "notes_on_the_results": {"notes": ["Relaxed BAs: space group F-43m, 2 atoms in the primitive cell, 13.42 Å³ per atom, 5.30 g/cm³", "Neighbours: B has 4 As at 2.06 Å. As has 4 B at 2.06 Å.", "Formation energy: −0.182 eV per atom, from α-rhombohedral B (space group R-3m) and grey As (space group R-3m).", "Magnetism: no moments survive from a start with parallel spins.", "Band gap (MS2): 1.58 eV, indirect, from Γ to a point near k = (0.83, 0, 0). The least direct gap is 3.97 eV, at Γ. Here k is in the reciprocal axes of the conventional cell."]}, "run_times": {"this_calculation": ["VASP, MS2 single point, 2 runs (2 atoms): 10 s (9×9×9 k-mesh) and 13 s (6×6×6 k-mesh, spin-polarised, light settings) on 4 vCPUs (Intel Xeon).", "The learned potential PET-OMat, finite-difference Hessian to precondition DFT's relaxation (2 atoms): 7 s on 4 vCPUs (AMD EPYC).", "VASP, MS2 relaxation (2 atoms, 6×6×6 k-mesh, 2 steps): 26 s on 4 vCPUs (AMD EPYC).", "VASP, MS2 single point with band energies (2 atoms, 7×7×7 k-mesh, bands at 81 k-points): 25 s on 4 vCPUs (Intel Xeon).", "Together these used 5.4 vCPU-minutes."]}}